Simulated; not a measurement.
{"formula": "LaPdSn", "space_group": "P-62m", "property": "Raman spectrum", "method": {"name": "harmonic modes at Γ, from force constants by perturbation theory in r²SCAN", "program": "The DFT code, with our own scripts for the modes and their symmetries", "known_error": "In our tests on 8 metals, half of 23 measured Raman lines were met within 2.1%, but three were 13 to 15% off."}, "notes": ["The lines' areas aren't calculated.", "The k-points can move a metal's low modes far: in our tests a denser mesh raised one by half in one metal, and made a large imaginary one real in another.", "The values leave out spin–orbit coupling."], "caution": "Some of these results are doubtful; see the notes after them.", "values": {"lines_allowed_by_symmetry": 10, "strongest_line_cm-1": null, "strongest_line_percent_of_area": null, "strongest_line_efficiency_1e-9_per_cm_per_sr": null, "total_efficiency_1e-9_per_cm_per_sr": null, "lines": [{"frequency_cm-1": 76, "symmetry": "E′", "kinetic_energy_and_motion": "Pd 69%, Sn 21%"}, {"frequency_cm-1": 87, "symmetry": "A1′", "kinetic_energy_and_motion": "La 79%, Sn 21%"}, {"frequency_cm-1": 87, "symmetry": "E″", "kinetic_energy_and_motion": "La 94%"}, {"frequency_cm-1": 92, "symmetry": "E′", "kinetic_energy_and_motion": "Pd 75%"}, {"frequency_cm-1": 96, "symmetry": "E′", "kinetic_energy_and_motion": "La 58%, Pd 39%"}, {"frequency_cm-1": 110, "symmetry": "E′", "kinetic_energy_and_motion": "Pd 51%, Sn 27%, La 22%"}, {"frequency_cm-1": 119, "symmetry": "E″", "kinetic_energy_and_motion": "Sn 94%"}, {"frequency_cm-1": 132, "symmetry": "E′", "kinetic_energy_and_motion": "Sn 53%, Pd 25%, La 23%"}, {"frequency_cm-1": 141, "symmetry": "E′", "kinetic_energy_and_motion": "Sn 52%, La 37%"}, {"frequency_cm-1": 150, "symmetry": "A1′", "kinetic_energy_and_motion": "Sn 79%, La 21%"}], "optical_modes_by_where_symmetry_allows_them": {"Raman": "2A1′ + 2E″", "infrared": "3A2″", "Raman and infrared": "6E′", "neither Raman nor infrared": "A1″ + 2A2′"}}, "structure": {"cell": {"a": 7.7, "c": 4.213}, "sites": [["La", "3f", 0.4152, 0, 0], ["Pd", "1a", 0, 0, 0], ["Pd", "2d", "1/3", "2/3", 0.5], ["Sn", "3g", 0.7536, 0, 0.5]], "relaxed_in": "r²SCAN", "starting_structure": "a calculated one from the Materials Project"}, "ground_state": {"method": "r²SCAN", "program": "dft", "energy_above_hull_meV_per_atom": 0, "magnetic_order": "none"}, "notes_on_the_results": {"notes": ["In r²SCAN the crystal has no gap, so any laser would be in resonance.", "A separate calculation of its harmonic spectrum, by frozen waves, found no imaginary mode at its own wavevectors."]}, "run_times": {"this_property": ["r²SCAN DFPT Γ-point phonons with their ground state (9 atoms, 588 k-points): 19 min on 16 vCPUs (AMD EPYC)."]}}